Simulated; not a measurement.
{"formula": "LiAsF6·3H2O", "space_group": "P6_3mc", "property": "dielectric response", "method": {"name": "r²SCAN perturbation theory for the field, and r²SCAN+rVV10 finite displacements for the vibrations, at 0 K", "program": "dft"}, "notes": ["Harmonic stretches of bonds to H lie several per cent above the real ones.", "Any group that turns in the real crystal, and would add to the static permittivity, is held here in one orientation.", "The indices and the reflectance, at normal incidence, hold well below the gap and above the vibrations, and the polarisability is by Clausius and Mossotti's relation. A single permittivity is a mean over directions, and the single index and the reflectance follow from the mean electronic permittivity. The principal indices are listed lowest first, and the birefringence is their spread.", "Tensors have x along a and y in the plane of a and b, and a Born tensor is that of the atom at its site's listed position, with a row for each direction of the field. An element's sites are numbered in the structure's order.", "The listed frequencies are harmonic, at Γ and transverse, with each degenerate set given once. Stability away from Γ wasn't calculated.", "The static permittivity is for a cell that keeps its shape, so it leaves out any part from a piezoelectric strain.", "The remaining notes are on the crystal's structure and ground state.", "The gap in r²SCAN+rVV10 is typically 20 to 30% too narrow, by our tests."], "values": {"static_permittivity": 5.9, "electronic_permittivity": 2.01, "ionic_permittivity": 3.89, "refractive_index": 1.42, "principal_refractive_indices": [1.403, 1.427, 1.427], "birefringence": 0.024, "reflectance_below_the_gap": 0.03, "electronic_polarisability_Å3_per_formula_unit": 9.43, "static_permittivity_tensor": [[5.58, 0, 0], [0, 5.58, 0], [0, 0, 6.55]], "electronic_permittivity_tensor": [[2.04, 0, 0], [0, 2.04, 0], [0, 0, 1.97]], "born_charges_e": [{"site": "Li", "mean": 1.07, "tensor": [[1.07, 0, 0], [0, 1.07, 0], [0, 0, 1.08]]}, {"site": "H", "mean": 0.46, "tensor": [[0.53, 0.02, 0], [-0.01, 0.42, -0.05], [0, -0.08, 0.45]]}, {"site": "As", "mean": 3.9, "tensor": [[3.94, 0, 0], [0, 3.94, 0], [0, 0, 3.83]]}, {"site": "O", "mean": -0.84, "tensor": [[-0.79, -0.03, 0.01], [-0.03, -0.83, -0.01], [0.04, -0.03, -0.91]]}, {"site": "F1", "mean": -0.87, "tensor": [[-1.03, 0.2, -0.26], [0.2, -0.79, 0.15], [-0.25, 0.14, -0.79]]}, {"site": "F2", "mean": -0.87, "tensor": [[-0.95, 0.1, -0.26], [0.1, -0.83, 0.15], [-0.28, 0.16, -0.84]]}], "infrared_active_frequencies_cm-1": [71, 82, 131, 165, 170, 238, 315, 323, 338, 353, 368, 368, 378, 397, 428, 533, 555, 655, 655, 676, 705, 1603, 1632, 3732, 3750, 3797], "permittivity_that_each_adds": [0.22, 0.38, 0.45, 0.63, 0.15, 0.0, 0.05, 0.17, 0.02, 0.01, 0.33, 0.04, 0.24, 0.03, 0.67, 0.25, 0.1, 0.0, 0.03, 0.02, 0.04, 0.03, 0.0, 0.0, 0.0, 0.01], "other_optical_frequencies_cm-1": [43, 45, 53, 71, 83, 132, 138, 161, 188, 222, 241, 246, 250, 263, 265, 291, 293, 296, 351, 355, 365, 373, 388, 394, 416, 516, 573, 598, 628, 654, 662, 695, 719, 1614, 1685, 3727, 3730, 3793, 3796, 3804], "highest_polar_longitudinal_frequency_cm-1": 3809}, "structure": {"cell": {"a": 8.269, "c": 5.285}, "sites": [["Li", "2a", 0, 0, -0.0043], ["H", "12d", 0.0597, 0.3049, 0.2399], ["As", "2b", "1/3", "2/3", 0.8844], ["O", "6c", 0.1115, 0.8885, 0.2461], ["F", "6c", 0.2338, 0.7662, 0.6971], ["F", "6c", 0.4328, 0.5672, 0.076]], "relaxed_in": "r²SCAN+rVV10", "starting_structure": "a calculated one from the Materials Project"}, "ground_state": {"method": "r²SCAN+rVV10", "program": "dft", "energy_above_hull_meV_per_atom": 0, "magnetic_order": "none"}, "notes_on_the_results": {"notes": ["Of the 3.89 that the ions add to the mean permittivity, 0.67 comes from the vibration at 428 cm⁻¹ (kinetic energy 78% H and 12% O), 0.63 from that at 165 cm⁻¹ (62% O and 31% H) and 0.45 from that at 131 cm⁻¹ (55% O, 15% Li and 14% F). The lowest vibration that adds 0.1 or more is at 71 cm⁻¹ (98% F), and adds 0.22. The polar vibrations' mean frequency, weighted by what each adds and taken over inverse squares, is 152 cm⁻¹.", "The lowest optical vibration's kinetic energy is 93% F, and the highest one's 93% H."], "on_the_method": {"known_error": "In our tests against measurements, in r²SCAN, electronic permittivities of main-group and closed-shell compounds were typically 4% too high (65 crystals), and static ones under 20 were 4% off (85, mostly measured at room temperature), but no tested crystal was molecular or hydrogen-bonded."}}, "run_times": {"this_property": ["r²SCAN+rVV10 finite-difference Γ-point phonons with their ground state (34 atoms, 45 k-points): 1.9 min on 16 vCPUs (AMD EPYC).", "r²SCAN DFPT permittivity and Born charges with their ground state (34 atoms, 45 k-points, further k-points of its own for the field's response): 27 s on 16 vCPUs (AMD EPYC).", "Together these used 38 vCPU-minutes."]}}